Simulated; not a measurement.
{"formula": "GeSb4Se7", "space_group": "P-3m1", "property": "phonon spectrum", "method": {"name": "harmonic phonons by finite displacements in r²SCAN+rVV10", "program": "Our DFT code for the forces and phonopy 4.13 for the interpolation, with our own scripts for the force constants and sums", "known_error": "In our tests of r²SCAN, 11 of 136 crystals with a measured structure had an imaginary mode, and in 7 crystals whose lowest mode was at 20i to 73i cm⁻¹, VASP's lay within 9 cm⁻¹ of it."}, "notes": ["The force constants are from frozen waves at 4 distinct wavevectors, on a superlattice that is at least 8 Å across.", "The band gap in r²SCAN+rVV10 is too small for Born charges, so the LO–TO splitting is left out near Γ, and the top of each band of modes may be too low. So may the highest frequency, and any gap between the bands may be too wide or not be real.", "The zone's boundary is listed only where a wave doubles the cell.", "The dispersion's lines are in the reciprocal axes of the conventional cell, and run from Γ up to the wave that doubles the primitive cell. A point with * is interpolated, which is least sure for the lowest branches, and can make a real mode imaginary. On a superlattice under 10 Å across, a low mode with * can be off by half or more, as one was in our test of HfVGe. Without the LO–TO splitting, its longitudinal modes may be too low at ζ = 0, and any interpolated point is less sure.", "A negative frequency is an imaginary one.", "The values leave out spin–orbit coupling.", "The remaining notes are on the crystal's structure and ground state.", "The ground state's two gaps alone don't show whether spin–orbit coupling has inverted the bands."], "caution": "Some of these results are doubtful; see the notes after them.", "values": {"has_imaginary_modes": true, "most_imaginary_frequency_cm-1": -34, "most_imaginary_at": "M", "highest_frequency_cm-1": 212, "optical_frequencies_at_gamma_cm-1": [-7, -7, 27, 27, 28, 36, 36, 50, 50, 59, 70, 70, 81, 81, 84, 112, 112, 114, 132, 132, 135, 135, 138, 138, 138, 138, 152, 156, 170, 198, 204, 209, 212], "frequencies_at_zone_boundary_cm-1": {"M": [-34, 28, 30, 57, 59, 65, 65, 66, 69, 73, 77, 79, 84, 85, 89, 92, 95, 98, 101, 104, 111, 112, 125, 128, 129, 131, 134, 136, 137, 140, 146, 150, 169, 180, 188, 189], "L": [-34, 29, 30, 57, 59, 63, 66, 66, 70, 73, 73, 79, 83, 85, 92, 92, 96, 97, 102, 104, 110, 111, 125, 128, 131, 131, 134, 136, 137, 140, 146, 150, 169, 181, 188, 189], "A": [-4, -4, 13, 13, 18, 20, 28, 28, 37, 37, 50, 50, 61, 71, 71, 79, 79, 83, 114, 114, 116, 132, 132, 135, 135, 138, 138, 138, 138, 156, 157, 181, 200, 204, 209, 211]}, "dispersion_cm-1": {"(ζ, 0, 0)": {"ζ = 0": [-7, -7, 0, 0, 0, 27, 27, 28, 36, 36, 50, 50, 59, 70, 70, 81, 81, 84, 112, 112, 114, 132, 132, 135, 135, 138, 138, 138, 138, 152, 156, 170, 198, 204, 209, 211], "ζ = 1/4*": [28, 37, 45, 52, 54, 55, 55, 57, 61, 74, 80, 82, 91, 94, 98, 103, 107, 108, 112, 113, 117, 118, 118, 123, 124, 125, 130, 134, 134, 139, 142, 152, 179, 183, 184, 185], "ζ = 1/2": [-34, 28, 30, 57, 59, 65, 65, 66, 69, 73, 77, 79, 84, 85, 89, 92, 95, 98, 101, 104, 111, 112, 125, 128, 129, 131, 134, 136, 137, 140, 146, 150, 169, 180, 188, 189]}, "(ζ, ζ, 0)": {"ζ = 0": [-7, -7, 0, 0, 0, 27, 27, 28, 36, 36, 50, 50, 59, 70, 70, 81, 81, 84, 112, 112, 114, 132, 132, 135, 135, 138, 138, 138, 138, 152, 156, 170, 198, 204, 209, 211], "ζ = 1/3*": [46, 50, 50, 51, 51, 76, 76, 79, 79, 97, 97, 105, 105, 105, 109, 113, 113, 116, 116, 116, 117, 117, 117, 120, 121, 121, 125, 126, 126, 126, 130, 130, 161, 161, 161, 161], "ζ = 1/2": [-34, 28, 30, 57, 59, 65, 65, 66, 69, 73, 77, 79, 84, 85, 89, 92, 95, 98, 101, 104, 111, 112, 125, 128, 129, 131, 134, 136, 137, 140, 146, 150, 169, 180, 188, 189]}, "(0, 0, ζ)": {"ζ = 0": [-7, -7, 0, 0, 0, 27, 27, 28, 36, 36, 50, 50, 59, 70, 70, 81, 81, 84, 112, 112, 114, 132, 132, 135, 135, 138, 138, 138, 138, 152, 156, 170, 198, 204, 209, 211], "ζ = 1/4*": [-5, -5, 9, 9, 10, 25, 27, 27, 36, 36, 50, 50, 60, 71, 71, 80, 80, 83, 113, 113, 115, 132, 132, 135, 135, 138, 138, 138, 138, 155, 156, 175, 199, 204, 209, 212], "ζ = 1/2": [-4, -4, 13, 13, 18, 20, 28, 28, 37, 37, 50, 50, 61, 71, 71, 79, 79, 83, 114, 114, 116, 132, 132, 135, 135, 138, 138, 138, 138, 156, 157, 181, 200, 204, 209, 211]}}, "density_of_states": {"bin_width_cm-1": 20, "percent_of_modes": [1, 5, 12, 12, 13, 20, 22, 4, 7, 4, 1], "percent_imaginary": 0.3}, "mean_frequency_cm-1": null, "zero_point_energy_meV_per_atom": null, "vibrational_entropy_J_per_K_mol_atoms": null, "isochoric_heat_capacity_J_per_K_mol_atoms": null}, "structure": {"cell": {"a": 4.017, "c": 22.573}, "sites": [["Ge", "1a", 0, 0, 0], ["Sb", "2d", "1/3", "2/3", 0.1544], ["Sb", "2d", "1/3", "2/3", 0.4166], ["Se", "1b", 0, 0, 0.5], ["Se", "2c", 0, 0, 0.2228], ["Se", "2d", "1/3", "2/3", 0.6521], ["Se", "2d", "1/3", "2/3", 0.9298]], "relaxed_in": "r²SCAN+rVV10", "starting_structure": "a calculated one from the Alexandria database"}, "ground_state": {"method": "r²SCAN+rVV10", "program": "our DFT code", "energy_above_hull_meV_per_atom": 25, "magnetic_order": "none"}, "notes_on_the_results": {"notes": ["With so small a gap the electrons are smeared by 0.15 eV, as a metal's are, which can put some of them across it.", "There are imaginary modes at 4 of the 4 wavevectors that were calculated. The lowest calculated mode is 34i cm⁻¹ at M. It has 49% of its kinetic energy on Ge, 35% on Sb and 16% on Se. Ge moves furthest. So the crystal would distort at 0 K, unless zero-point motion prevents it. Heat can make such a structure stable, which harmonic phonons can't show.", "The sums over the modes don't count as values, since they need every mode to be real. With every imaginary mode, which is 0.3% of all, taken as a real one of the same size, the sums over the zone give a mean frequency of 105 cm⁻¹, a zero-point energy of 19.6 meV per atom, and at 298 K an entropy of 44.6 and a heat capacity of 24.3 J/(K·mol of atoms).", "The remaining notes are on the crystal's structure and ground state.", "In r²SCAN+rVV10, a gap as narrow as this crystal's is often half the real one, or less."]}, "run_times": {"this_property": ["Our DFT code, r²SCAN+rVV10 single point, 48 runs: from 10 s (12 atoms, 288 k-points) to 3.5 min (24 atoms, 144 k-points) on 16 vCPUs (AMD EPYC), summing to 67 min.", "phonopy, phonon spectrum and thermal properties from given force constants (12 atoms): 2 s on 4 vCPUs (Intel Xeon).", "phonopy, phonon density of states from given force constants (12 atoms): 1 s on 4 vCPUs (Intel Xeon).", "phonopy, phonon dispersion from given force constants (12 atoms): 1 s on 4 vCPUs (Intel Xeon).", "Together these used 18 vCPU-hours."]}}